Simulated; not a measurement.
{"formula": "BaAl2O4", "space_group": "P6_322", "property": "point defect", "of": {"defect": "Al vacancy"}, "method": {"name": "r²SCAN supercell at one k-point, searched from several starting structures in PBEsol, corrected for its size, and set against HSE06's band edges", "program": "VASP 6.6.1, with our DFT code for the band edges and the permittivity, and pydefect 0.10.1 for the correction", "known_error": "This sort of defect wasn't checked systematically, but donors' levels deeper than 0.1 eV were 0.4 eV from measured ones on average, and anion vacancies' 0.6 eV; formation energies were 0.5 eV off for Schottky and Frenkel pairs, nearly all in halides, and a like calculation of neutral oxygen vacancies was 0.8 eV off."}, "notes": ["Charges from +3 to −3 were calculated, in a supercell of 56 atoms whose images lie 10.3 Å apart. There, at one mean-value k-point, away from Γ, VASP relaxed 50 defect structures with PBEsol, and then, with r²SCAN, the best at each charge that the defect held. A relaxation stops, often at its first step in the second functional, once it is predicted to gain under 4 meV more in the first or 8 meV in the second, and that gain is counted. One that runs out of steps may have up to 50 meV left. The size correction (after Kumagai and Oba) uses a static permittivity of 11.9 to 13.0 by axis.", "Only the nearest neighbours are listed, so longer bonds may be left out.", "The remaining notes are on the crystal's structure and ground state.", "The gap in r²SCAN is typically 20 to 30% too narrow, by our tests."], "caution": "Some of these results are doubtful; see the notes after them.", "structure": {"cell": {"a": 5.203, "c": 8.895}, "sites": [["Ba", "2b", 0, 0, 0.25], ["Al", "4f", "1/3", "2/3", 0.0541], ["O", "2c", "1/3", "2/3", 0.25], ["O", "6g", 0.6463, 0, 0]], "relaxed_in": "r²SCAN", "starting_structure": "a calculated one from the Materials Project"}, "values": {"stable_charges": null, "transition_levels": null, "formation_energy_with_fermi_level_at_valence_band_top_eV": null, "formation_energy_with_fermi_level_in_mid_gap_eV": null}, "ground_state": {"method": "r²SCAN", "program": "our DFT code", "energy_above_hull_meV_per_atom": 0, "magnetic_order": "none"}, "notes_on_the_results": {"notes": ["The band edges are HSE06's, by our DFT code, 5.6 eV apart. Aligned by the mean electrostatic potential, HSE06's valence-band top lies 0.80 eV below r²SCAN's, and its conduction-band bottom 0.28 eV above r²SCAN's, whose gap is 4.52 eV with the supercell's settings. Unless it is said below, a deep level stays put while those edges move, so its depth changes by that edge's shift.", "The defect's levels aren't settled, since at a charge of −3 the whole cell rearranged. Started from the same rearrangement, the perfect supercell falls by 0.11 eV in PBEsol, so at the search's rough settings the crystal itself isn't stable.", "The study goes on without counting those runs of the defect, so none of the numbers below is settled. That leaves no calculated state at a charge of −3, though one there may be stable. It may lie far lower, so any formation energy below may be far too high, and any charge beyond those that were calculated is a guess. As the Fermi level rises through the gap, the defect's charge goes from +3 to +2, then +1, then 0, then −1, then −2. (+3/+2) lies 0.79 eV above the valence-band top and 4.82 eV below the conduction-band bottom. (+2/+1) lies 0.93 eV above the valence-band top and 4.68 eV below the conduction-band bottom. (+1/0) lies 1.42 eV above the valence-band top and 4.19 eV below the conduction-band bottom. (0/−1) lies 1.78 eV above the valence-band top and 3.83 eV below the conduction-band bottom. (−1/−2) lies 2.93 eV above the valence-band top and 2.68 eV below the conduction-band bottom.", "At a charge of −2, with one unpaired electron and 87% of the atoms' spin on two O, one O atom nearby moves 1.5 Å, and then has 1 Al at 1.76 Å and 1 Ba at 2.60 Å, while one other O atom moves 0.8 Å away from the site. At a charge of −1, one O atom nearby moves 1.6 Å, and then has 1 O at 1.49 Å, while 3 other O atoms move 0.8 to 0.9 Å. At a charge of 0, with one unpaired electron and 71% of the atoms' spin on one O, one O atom nearby moves 1.5 Å, and then has 1 O at 1.48 Å, while one other O atom moves 0.8 Å. At a charge of +1, one O atom nearby moves 1.7 Å, and then has 1 O at 1.51 Å, while one other O atom moves 1.4 Å, and 4 atoms have between them formed 2 O–O bonds of 1.50 Å. At a charge of +2, with one unpaired electron and 79% of the atoms' spin on three O, one O atom nearby moves 1.5 Å, and then has 1 O at 1.43 Å, while 2 other O atoms move 0.8 to 1.2 Å, and 4 atoms have between them formed 2 O–O bonds of 1.43 Å.", "Formation energy, not settled: 4.53 eV with the Fermi level in mid-gap (2.41 eV at the valence-band top and −0.96 eV at the conduction-band bottom), under the conditions of growth that favour the defect most, with a chemical potential, counted from the element at 0 K, of −7.05 eV for Al, in equilibrium with O₂ gas at 1000 K and 1 bar and solid Ba₃Al₄O₉ (structure by analogy). Under the conditions that favour it least, it costs 6.96 eV more. Where the energy is below zero, the defect would form until it had moved the Fermi level.", "At a charge of −2 the defect can capture a hole from the valence-band top, which frees 2.93 eV. Its luminescence isn't settled, since its levels aren't, so these numbers are only for information. The atoms then move, by 8.7 amu^½ Å in mass-weighted distance, and give 2.22 eV to phonons, so the emission peaks at 0.71 eV. Of that relaxation, 0.52 eV is the correction for the cell's size, mostly for the ions' polarisation beyond it. The motion and its forces are only those within the cell. By the forces that set off that motion, the phonons' mean energy is 20 meV, and so the Huang–Rhys factor is 112. That makes the band 0.49 eV wide at half its height in the cold, and 0.82 eV at 300 K. The two states' parabolas cross 0.06 eV up, which is the classical barrier to capture without light. Any error in HSE06's gap passes into these energies.", "At a charge of −1 and −3 at least one starting structure didn't settle, or rearranged the whole cell, and is left out. At a charge of −1 or above, the vacancy's holes can bond the anions around it in many ways. So further starting structures brought those anions together, or moved one towards the empty site. The most promising new structures, if any, were also relaxed in r²SCAN, and count where it finds them clearly lower. A still lower one isn't ruled out.", "These further numbers aren't settled. A state at a charge of −3 isn't counted, since the whole cell rearranged. If it is counted, then by r²SCAN's own states, at +3, +2, +1, 0, −1, −2 and −3, (−1/−3) lies 2.58 eV above the valence-band top. A rearranged cell's energy may include the 0.11 eV that the perfect supercell gains too. The formation energy in mid-gap is then 4.07 eV, under the conditions of growth that favour the defect most.", "Another form of this crystal is 4 meV per atom lower, so this one may be unstable to a distortion that this supercell can't hold."]}, "run_times": {"this_property": ["Our DFT code, r²SCAN single point (14 atoms, 75 k-points): 8 s on 4 vCPUs (AMD EPYC).", "Our DFT code, HSE06 single point with band energies (14 atoms, 48 k-points, bands at 3 k-points): 36 s on 16 vCPUs (Intel Xeon).", "Our DFT code, r²SCAN single point with band energies (14 atoms, 144 k-points, bands at 4 k-points): 13 s on 4 vCPUs (AMD EPYC).", "Our DFT code, r²SCAN DFPT Γ-point phonons, permittivity and Born charges with their ground state (14 atoms, 75 k-points, further k-points of its own for the field's response): 22 s on 16 vCPUs (AMD EPYC).", "pydefect, finite-size charge corrections, 57 runs: 2 to 3 s each on 4 vCPUs, summing to 2.1 min.", "Its runs, timed or not, include those on the perfect crystal, and any on an element, but not those behind its hull of competing phases."]}}